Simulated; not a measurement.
{"formula": "ScZr3N", "space_group": "P2_1/c", "property": "electric field gradients and quadrupole couplings", "method": {"name": "r²SCAN", "program": "dft", "known_error": "In our tests on 74 crystals, none a known magnet or with a U, 83 quadrupole couplings lay typically 10% from the measured ones, but small ones can be far off, and in four salts with nearly degenerate d orbitals Fe's Mössbauer splittings were mostly 1.6 to 3 times too large."}, "notes": ["The gradients are for atoms at rest. Vzz is the tensor's principal value of largest size. A coupling is the size of eQVzz/h, for the isotope's tabulated quadrupole moment Q (Stone, IAEA, INDC(NDS)-0833, 2021). A site's number counts its element's sites in the structure's order.", "The gradients are those of the magnetic state, whose order, uneven filling of the orbitals or slight distortion can give a site a gradient or an asymmetry that the structure's symmetry forbids. Where it makes a site's atoms differ, the largest is given. An NQR line leaves out the hyperfine field of that order, which would split it."], "caution": "Some of these results are doubtful; see the notes after them.", "structure": {"cell": {"a": 8.453, "b": 5.679, "c": 8.356, "beta": 103.11}, "sites": [["Sc", "4e", 0.0644, 0.0814, 0.1874], ["Zr", "4e", 0.1925, 0.5895, 0.0586], ["Zr", "4e", 0.322, 0.0777, 0.9361], ["Zr", "4e", 0.4441, 0.5821, 0.8159], ["N", "4e", 0.438, 0.7478, 0.562]], "relaxed_in": "r²SCAN", "starting_structure": "a calculated one from the Alexandria database"}, "values": {"sites": {"Sc": {"Vzz_1e21_V_per_m2": -1.06, "asymmetry": 0.94, "Vzz_axis": "at 83° to its shortest bond (to Zr)", "isotope": "45Sc", "quadrupole_coupling_size_MHz": 5.66, "highest_NQR_line_MHz": 1.1}, "Zr1": {"Vzz_1e21_V_per_m2": -9.45, "asymmetry": 0.23, "isotope": "91Zr", "quadrupole_coupling_size_MHz": 40.2, "highest_NQR_line_MHz": 11.9}, "Zr2": {"Vzz_1e21_V_per_m2": 8.36, "asymmetry": 0.32, "isotope": "91Zr", "quadrupole_coupling_size_MHz": 35.6, "highest_NQR_line_MHz": 10.5}, "Zr3": {"Vzz_1e21_V_per_m2": 8.6, "asymmetry": 0.64, "isotope": "91Zr", "quadrupole_coupling_size_MHz": 36.6, "highest_NQR_line_MHz": 10.3}, "N": {"Vzz_1e21_V_per_m2": 0.54, "asymmetry": 0.22, "isotope": "14N", "quadrupole_coupling_size_MHz": 0.269, "highest_NQR_line_MHz": 0.217}}}, "ground_state": {"method": "r²SCAN", "program": "dft", "energy_above_hull_meV_per_atom": 97, "magnetic_order": "ferromagnetic", "kind_of_order_is_decided_in_this_method": false}, "notes_on_the_results": {"notes": ["At Zr1, Zr2, Zr3 and N, a coarser mesh of k-points may change the gradient by up to a quarter, or by 0.04 × 10²¹ V/m² where it is small.", "Where the asymmetry is near 1, Vzz's sign and axis say little.", "The remaining notes are on the crystal's structure and ground state.", "The magnetic order is undecided, since a rougher run with opposed spins, which are slight within the atomic spheres, ended near or below parallel spins and wasn't followed up. DFT often gives a metal weak moments that the real one lacks, so this one's may not be real."]}, "run_times": {"this_property": ["r²SCAN single point with electric field gradients, 2 runs (20 atoms, spin-polarised): 95 s (240 k-points) and 5.0 min (480 k-points) on 16 vCPUs (AMD EPYC)."]}}